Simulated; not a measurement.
{"formula": "BaCdAsI", "space_group": "R-3m", "property": "effective masses", "method": {"name": "r²SCAN+rVV10 without spin–orbit coupling or phonons, as the bare bands' conductivity masses, averaged over each edge's carriers at 300 K", "program": "The DFT code and BoltzTraP2 26.3.1", "known_error": "In our tests against HSE06 with spin–orbit coupling, r²SCAN's mean masses were 8% off for the electrons of 12 semiconductors and 13% off for the holes of nine, which were mostly too light."}, "notes": ["A carrier's mass is the harmonic mean over directions.", "The distance to the next band is the least at one k-point, among the states within 0.1 eV of the edge.", "Spin–orbit coupling on its heavy atoms can change the masses markedly.", "Spin–orbit coupling splits a degenerate valence top, and can make the holes' density-of-states mass lighter.", "Values are capped at 50 mₑ. A heavier mass is only rough, and the interpolation's noise can make it far too light.", "Coordinates of k are in the reciprocal axes of the conventional cell.", "The remaining notes are on the crystal's structure and ground state.", "With spin–orbit coupling a gap in r²SCAN+rVV10 is usually too narrow, so it needn't be nearer the real one than the gap without."], "caution": "The crystal's structure or ground state is in some doubt; see the notes after the results.", "structure": {"cell": {"a": 4.624, "c": 45.302}, "sites": [["Ba", "6c", 0, 0, 0.0838], ["Cd", "6c", 0, 0, 0.3114], ["As", "6c", 0, 0, 0.373], ["I", "6c", 0, 0, 0.2038]], "relaxed_in": "r²SCAN+rVV10", "starting_structure": "a calculated one from the Alexandria database"}, "values": {"electron_mass_mₑ": 0.17, "electron_masses_by_direction_mₑ": {"in the ab plane": 0.11, "along c": "over 50"}, "electron_density_of_states_mass_mₑ": 0.43, "effective_density_of_conduction_states_at_300_K_per_cm3": 7e+18, "conduction_bottom_at": "zone-boundary point k = (0, 0, 1.5)", "distance_to_the_next_conduction_band_eV": 0.56, "hole_mass_mₑ": 1.1, "hole_masses_by_direction_mₑ": {"in the ab plane": 0.73, "along c": 31}, "hole_density_of_states_mass_mₑ": 2.1, "effective_density_of_valence_states_at_300_K_per_cm3": 7.8e+19, "valence_top_at": "Γ", "distance_to_the_next_valence_band_eV": 0.0}, "ground_state": {"method": "r²SCAN+rVV10", "program": "dft", "energy_above_hull_meV_per_atom": 72, "magnetic_order": "none"}, "notes_on_the_results": {"notes": ["The conduction band comes within 0.02 eV of its bottom at Γ too.", "Electrons, whose edge lies at the zone-boundary point k = (0, 0, 1.5): 0.11 mₑ in the ab plane and 370 along c, with a harmonic mean of 0.17. Their band comes within 0.02 eV of that edge at Γ, where the gap counts as direct. Their density-of-states mass, with all bands and valleys, is 0.43 mₑ. At the edge's own wavevector, the next band lies 0.74 eV higher. Among the states within 0.1 eV of the edge, that vertical distance falls to about 0.56 eV.", "Two bands meet at the valence top, to within 5 meV.", "The remaining notes are on the crystal's structure and ground state.", "At its size, the gap in r²SCAN+rVV10 is typically 20 to 40% too narrow, by our tests, and can be under half the real one."]}, "run_times": {"this_property": ["r²SCAN+rVV10 single point with band energies, 2 runs (8 atoms, 100 k-points): 15 s (bands at 24 k-points) and 22 s (bands at 1 k-point) on 4 vCPUs (Intel Xeon).", "r²SCAN+rVV10 single point with band energies, 5 runs (8 atoms, 100 k-points): from 10 s (bands at 83 k-points) to 26 s (bands at 145 k-points) on 16 vCPUs (Intel Xeon), summing to 83 s.", "BoltzTraP2, band interpolation and Boltzmann transport (8 atoms, 4 bands, 293 irreducible k-points): 6 s on 4 vCPUs (AMD EPYC).", "Together these used 25 vCPU-minutes."]}}